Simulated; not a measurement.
{"formula": "TbFe4P12", "space_group": "Im-3", "property": "surface energy and work function", "of": {"face": "(1 0 0)", "terminations": ["4 P, with 4 Fe at 0.78 Å beneath it as cut", "TbP4, with 4 P at 1.16 Å beneath it as cut"]}, "method": {"name": "r²SCAN on a slab", "program": "our DFT code", "known_error": "In our r²SCAN tests, work functions were 0.2 eV too low on average and up to 0.7 (37 faces of 16 crystals), and five elements' mean surface energies within 21% of measurement; compounds' are untested."}, "notes": ["The slab has no spin, so any moment that Fe would take up at the face is left out.", "The surface stress is rough: in our test on one face of a metal, it went from 0.8 to 1.9 N/m with the mesh and the thickness.", "The slab's two sides differ, so its energy and stress are their means, and any pair of numbers is in the order of the terminations.", "The slab is bare and stoichiometric. A learned potential (PET-OMat) chose its cut and starting positions, from which r²SCAN relaxed it, with its middle held. A reconstruction may have been missed, and no other thickness was tried.", "The remaining notes are on the crystal's structure and ground state.", "Tb is calculated as trivalent, with its 4f electrons held in the core, so their moment and levels are left out. Its PAW file is pslibrary's, regenerated with an added f projector that was set by agreement with VASP.", "r²SCAN puts the magnetic metals Cr, Fe and Co too low in energy beside many of their compounds, so one that has been made can seem unstable, most of all where that element is among its competing phases."], "structure": {"cell": {"a": 7.758}, "sites": [["Tb", "2a", 0, 0, 0], ["Fe", "8c", 0.25, 0.25, 0.25], ["P", "24g", 0, 0.15, 0.3522]], "relaxed_in": "r²SCAN", "starting_structure": "a calculated one from the Materials Project", "slab": {"atoms": 51, "thickness_A": 11.6, "surface_cell": {"a": 7.76, "b": 7.76, "gamma": 90.0}}}, "values": {"mean_surface_energy_J_per_m2": 1.43, "work_function_eV": [4.91, 4.55], "mean_tensile_surface_stress_averaged_over_directions_N_per_m": 0.0, "outer_atoms_move_out_from_slab_middle_A": [{"P": -0.2}, {"Tb": -0.25, "P": 0.03}]}, "ground_state": {"method": "r²SCAN", "program": "our DFT code", "energy_above_hull_meV_per_atom": 24, "magnetic_order_without_4f_moments": "none"}, "notes_on_the_results": {"notes": ["The cut breaks 6.6 Fe–P (2.23 Å), 6.6 P–P (2.29 to 2.33 Å), 6.6 Tb–Fe (3.36 Å) and 6.6 Tb–P (2.97 Å) bonds per nm², for the two new faces together."]}, "run_times": {"this_property": ["The learned potential PET-OMat, first guess at the structure, which DFT may not use (17 atoms): 12 s on 4 vCPUs (AMD EPYC).", "The learned potential PET-OMat, screening and relaxations of candidate slabs, 4 runs: from 59 s (at most 112 atoms, 1 face) to 3.2 min (at most 112 atoms, 7 faces) on 16 vCPUs, summing to 9.5 min.", "Our DFT code, r²SCAN relaxation in a fixed cell, 4 runs (cell with vacuum): from 45 s (34 atoms, 36 k-points, 6 steps) to 4.3 min (68 atoms, 24 k-points, 12 steps) on 16 vCPUs (AMD EPYC), summing to 9.2 min.", "Our DFT code, r²SCAN single point, 7 runs: from 47 s (17 atoms, 833 k-points) to 2.9 min (68 atoms, 45 k-points, cell with vacuum) on 16 vCPUs (AMD EPYC), summing to 11 min.", "Together these used 7.9 vCPU-hours.", "These runs were for 4 cuts of its faces together."]}}